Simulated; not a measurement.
{"formula": "V3Se4S2", "space_group": "P-6m2", "property": "plasma frequency and Fermi velocity", "method": {"name": "r²SCAN+rVV10", "program": "The DFT code and BoltzTraP2 26.3.1", "known_error": "In our tests on 28 metals, its plasma frequencies missed the measured ones by 13% in the median and were mostly too high, most of all in the magnets Fe and FeSn, at 1.7 and 2.6 times the measured."}, "notes": ["BoltzTraP2 interpolated the bands from 160 irreducible k-points. The sums over the Fermi surface are at 300 K, without spin–orbit coupling. The plasma frequency is Drude's, unscreened. All electrons are taken to have one mean free path λ, which isn't calculated. Correlations that make electrons heavier are left out.", "These are the figures of the magnetic order that is given, and can change much with that order.", "The remaining notes are on the crystal's structure and ground state.", "r²SCAN+rVV10 can give a metal moments that are too large, or that the real one lacks, and can choose the wrong order."], "caution": "Some of these results are doubtful; see the notes after them.", "structure": {"cell": {"a": 3.28, "c": 19.421}, "sites": [["V", "1a", 0, 0, 0], ["V", "2h", "1/3", "2/3", 0.3202], ["Se", "2g", 0, 0, 0.2381], ["Se", "2g", 0, 0, 0.4024], ["S", "2h", "1/3", "2/3", 0.075]], "relaxed_in": "r²SCAN+rVV10", "starting_structure": "a calculated one from the Alexandria database"}, "values": {"plasma_frequency_eV": 0.47, "rms_fermi_velocity_1e5_m_per_s": 1.56, "resistivity_times_mean_free_path_1e-16_ohm_m2": 380, "lowest_plasma_frequency_eV": 0.04, "highest_plasma_frequency_eV": 0.57, "resistivity_times_mean_free_path_along_best_axis_1e-16_ohm_m2": 255, "resistivity_times_mean_free_path_along_worst_axis_1e-16_ohm_m2": null}, "ground_state": {"method": "r²SCAN+rVV10", "program": "dft", "energy_above_hull_meV_per_atom": 47, "magnetic_order": "antiferromagnetic", "kind_of_order_is_decided_in_this_method": false}, "notes_on_the_results": {"notes": ["The plasma frequency is 0.57 eV in the ab plane and 0.04 along c, with a root mean square of 0.47. On their own k-mesh, these sums have 0.069 states per eV and atom at the Fermi level.", "The resistivity times λ is 255 × 10⁻¹⁶ Ω m² in the ab plane and 28000 along c, with a harmonic mean of 380. A product of over 999 isn't given as a value, since it is only rough, and the k-mesh's noise can make it far too low.", "A plasma frequency under 0.2 eV may be mostly the k-mesh's noise.", "In this method it has few carriers, whose number rests on a slight overlap of the bands, so these figures are only rough.", "The remaining notes are on the crystal's structure and ground state.", "The magnetic order is undecided, since the lowest states are too close to rank with confidence.", "The V ions lie on a symmetry axis and, by a rough count from the net moment, may have their d level partly filled, and no run started from a Jahn–Teller distortion that alternates from ion to ion. So r²SCAN+rVV10 could have missed a gap that needs such a distortion, or an order of the orbitals or charges.", "The ground state's bands, in r²SCAN+rVV10, touch or overlap only slightly, and that functional can close a real gap."]}, "run_times": {"this_property": ["r²SCAN+rVV10 single point with band energies, 5 runs (18 atoms, 450 k-points, spin-polarised): from 51 s (bands at 48 k-points) to 3.2 min (bands at 320 k-points) on 16 vCPUs (AMD EPYC), summing to 9.5 min.", "BoltzTraP2, band interpolation and Boltzmann transport, 3 runs (18 atoms, 24 bands): from 4 s (48 irreducible k-points) to 5 s (160 irreducible k-points) on 4 vCPUs (AMD EPYC), summing to 13 s.", "Together these used 2.5 vCPU-hours."]}}